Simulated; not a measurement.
{"formula": "BaS", "space_group": "Fm-3m", "property": "the band gap in LAK, TASK, mTASK or HLE17, semilocal stand-ins for a hybrid", "method": {"name": "a meta-GGA made for gaps, starting from the crystal as relaxed in r²SCAN+rVV10", "program": "VASP 6.6.1", "settings": {"functional": "LAK"}, "run_in": "LAK", "in_general": "Each meta-GGA is self-consistent on the ground state's structure and magnetic order, without spin–orbit coupling. In our tests against measured gaps, mean errors for s–p semiconductors and wide-gap insulators were: TASK +0.1 and −0.5 eV, mTASK +0.4 and +0.5, LAK −0.2 and −2.4, HLE17 −0.3 and −1.7, and r²SCAN −0.6 and −2.5. All were low for oxides with empty d shells, and TASK averaged −0.7 in oxides and fluorides. VASP gives the levels, and our own scripts find the band edges. Any check in GPAW calls Libxc through a wrapper of our own for LAK and HLE17, and makes some of its PAW files afresh."}, "values": {"band_gap_in_LAK_in_eV": 2.73, "excess_of_the_least_direct_gap_over_the_band_gap_in_LAK_in_eV": 0.09}, "structure": {"cell": {"a": 6.392}, "sites": [["Ba", "4a", 0, 0, 0], ["S", "4b", 0.5, 0.5, 0.5]], "relaxed_in": "r²SCAN+rVV10", "starting_structure": "a measured one from the Crystallography Open Database"}, "notes_on_the_results": {"notes": ["Band gap in LAK, by VASP, on the structure that r²SCAN+rVV10 gave: 2.73 eV, indirect, from Γ to X. The least direct gap is 2.82 eV, at X.", "Band gap in r²SCAN+rVV10 itself, by our DFT code in the ground state: 2.50 eV, indirect, from Γ to X."]}, "run_times": {"this_calculation": ["VASP, LAK ground state and band-edge search (2 atoms, 5×5×5 k-mesh): 46 s on 16 vCPUs (AMD EPYC)."]}}